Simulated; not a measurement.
{"formula": "BaPbSiS4", "space_group": "P2_1/m", "property": "electric field gradients and quadrupole couplings", "method": {"name": "r²SCAN+rVV10", "program": "dft", "known_error": "In our tests on 74 crystals, 83 quadrupole couplings of various elements lay typically 10% from the measured ones, and within 25% four times in five, though small ones can be far off."}, "notes": ["The gradients are for atoms at rest. Vzz is the tensor's principal value of largest size. A coupling is the size of eQVzz/h, for the isotope's tabulated quadrupole moment Q (Stone, IAEA, INDC(NDS)-0833, 2021). A site's number counts its element's sites in the structure's order.", "Spin–orbit coupling is left out, which can move the gradients at and beside Pb. In our tests it moved some heavy elements' by next to nothing, and Bi's in Bi₂Se₃ by over half.", "We haven't compared a gradient at Pb with measurement, so the known error doesn't cover it.", "The remaining notes are on the crystal's structure and ground state.", "The gap in r²SCAN+rVV10 is typically 20 to 30% too narrow, by our tests.", "With spin–orbit coupling a gap in r²SCAN+rVV10 is usually too narrow, so it needn't be nearer the real one than the gap without."], "structure": {"cell": {"a": 6.553, "b": 6.673, "c": 8.6, "beta": 109.19}, "sites": [["Ba", "2e", 0.2086, 0.25, 0.4233], ["Pb", "2e", 0.274, 0.25, 0.9614], ["Si", "2e", 0.7069, 0.25, 0.7989], ["S", "2e", 0.889, 0.25, 0.054], ["S", "2e", 0.9105, 0.25, 0.6497], ["S", "4f", 0.4996, 0.4982, 0.258]], "relaxed_in": "r²SCAN+rVV10", "starting_structure": "a calculated one from the Alexandria database"}, "values": {"sites": {"Ba": {"Vzz_1e21_V_per_m2": 4.25, "asymmetry": 0.55, "isotope": "137Ba", "quadrupole_coupling_size_MHz": 24.2, "highest_NQR_line_MHz": 12.7}, "Pb": {"Vzz_1e21_V_per_m2": 19.3, "asymmetry": 0.23}, "Si": {"Vzz_1e21_V_per_m2": 0.8, "asymmetry": 0.43}, "S1": {"Vzz_1e21_V_per_m2": 8.03, "asymmetry": 0.67, "Vzz_axis": "towards a neighbouring Si", "isotope": "33S", "quadrupole_coupling_size_MHz": 13.5, "highest_NQR_line_MHz": 7.22}, "S2": {"Vzz_1e21_V_per_m2": 8.61, "asymmetry": 0.21, "Vzz_axis": "towards a neighbouring Si", "isotope": "33S", "quadrupole_coupling_size_MHz": 14.5, "highest_NQR_line_MHz": 7.28}, "S3": {"Vzz_1e21_V_per_m2": 7.6, "asymmetry": 0.26, "Vzz_axis": "towards a neighbouring Si", "isotope": "33S", "quadrupole_coupling_size_MHz": 12.8, "highest_NQR_line_MHz": 6.45}}}, "ground_state": {"method": "r²SCAN+rVV10", "program": "dft", "energy_above_hull_meV_per_atom": 0, "magnetic_order": "none"}, "notes_on_the_results": {"notes": ["By Löwdin's projections, S1's p orbital along the axis of Vzz holds 1.39 electrons, and the two across it 1.67 each on average; S2's p orbital along the axis of Vzz holds 1.40 electrons, and the two across it 1.68 each on average; S3's p orbital along the axis of Vzz holds 1.39 electrons, and the two across it 1.64 each on average. These counts move charge from anions to cations, so they compare only between sites with like neighbours, and to about 0.03 electron. In our tests such counts followed large changes of a gradient, but not always those of about 10%."]}, "run_times": {"this_property": ["r²SCAN+rVV10 single point with electric field gradients (14 atoms, 120 k-points): 15 s on 16 vCPUs (Intel Xeon).", "r²SCAN+rVV10 single point (14 atoms, 120 k-points): 22 s on 16 vCPUs (Intel Xeon).", "Together these used 9.9 vCPU-minutes."]}}